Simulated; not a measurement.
{"formula": "FePa2S6", "space_group": "P2_1/c", "property": "band gap", "method": {"name": "HSE06, without phonons or spin–orbit coupling, but for the values that name the coupling", "program": "dft", "known_error": "In our tests on 44 magnetic insulators of 3d metals, HSE06 missed the measured gap, mostly an edge of absorption, by 0.7 eV on average, and was usually too wide."}, "notes": ["HSE06 can open a false gap in a magnetic chalcogenide, pnictide or intermetallic compound of V, Cr, Fe, Co or Ni that is really a metal, or make a real gap far too wide: in one of our tests three times the measured one.", "That is with the moments along c, and is only an estimate, since a magnet's band edges may be other states in the two methods.", "Coordinates of k are in the reciprocal axes of the conventional cell.", "The remaining notes are on the crystal's structure and ground state.", "Few compounds of Pa have been made, so a missing competing phase is likelier than usual.", "r²SCAN can choose the wrong magnetic order, or give one to a crystal that really has none."], "values": {"band_gap_eV": 1.27, "gap_type": "indirect", "valence_top_at": "Γ", "conduction_bottom_at": "zone-boundary point k = (0.5, 0.5, −0.5)", "least_direct_gap_eV": 1.3, "least_direct_gap_at": "Γ", "band_gap_with_spin_orbit_eV": 1.17}, "structure": {"cell": {"a": 6.149, "b": 6.929, "c": 10.55, "beta": 125.49}, "sites": [["Fe", "2a", 0, 0, 0], ["Pa", "4e", 0.1964, 0.1318, 0.7425], ["S", "4e", 0.0976, 0.1801, 0.4391], ["S", "4e", 0.273, 0.6672, 0.4361], ["S", "4e", 0.4023, 0.0359, 0.2559]], "relaxed_in": "r²SCAN", "starting_structure": "a guess, made by putting other elements into another crystal's structure, and relaxing or resizing it with learned potentials"}, "ground_state": {"method": "r²SCAN", "program": "dft", "energy_above_hull_meV_per_atom": 0, "band_gap_eV": 0.54, "band_gap_with_spin_orbit_eV": 0.44, "magnetic_order": "antiferromagnetic"}, "notes_on_the_results": {"notes": ["The gap with spin–orbit coupling is HSE06's, less the 0.10 eV that the coupling takes from the gap in r²SCAN on this structure.", "The coupling changes the ground state's gap by at most a third, and on average narrows its direct gaps by under a third of the least one, so the bands are taken not to be inverted by it."]}, "run_times": {"this_property": ["HSE06 single point with band energies (18 atoms, 24 k-points, bands at 8 k-points, spin-polarised): 7.6 min on 16 vCPUs (AMD EPYC)."]}}